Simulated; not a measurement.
{"formula": "CaYRh2", "space_group": "Fm-3m", "property": "Bader charges", "method": {"name": "r²SCAN, with Bader's analysis of the density", "program": "our DFT code", "known_error": "In our tests on over 100 crystals, our DFT code's and VASP's mean charges of an element differed by 0.01 e in the median, and by about 0.3 e at most, in perchlorates, where our DFT code's match a calculation with all the electrons."}, "notes": ["A Bader charge is not an oxidation state: in a salt it's usually smaller, and in an alloy it also counts how the atoms share the space.", "Our own script averages the atoms' charges, and gives any maximum of the density on a bond between two like atoms of a non-metal or metalloid to those atoms.", "Electrons between the atoms, as in an electride, count as an atom's unless the density has a maximum there."], "caution": "The crystal's structure or ground state is in some doubt; see the notes after the results.", "values": {"mean_charges_e": {"Ca": 1.26, "Y": 1.6, "Rh": -1.43}, "mean_basin_volumes_Å3": {"Ca": 12.1, "Y": 14.8, "Rh": 25.7}}, "structure": {"cell": {"a": 6.794}, "sites": [["Ca", "4a", 0, 0, 0], ["Y", "4b", 0.5, 0.5, 0.5], ["Rh", "8c", 0.25, 0.25, 0.25]], "relaxed_in": "r²SCAN", "starting_structure": "a calculated one from the Alexandria database"}, "ground_state": {"method": "r²SCAN", "program": "our DFT code", "energy_above_hull_meV_per_atom": 33, "magnetic_order": "none"}, "notes_on_the_results": {"notes": ["The remaining notes are on the crystal's structure and ground state.", "Another structure of this formula, one from Alexandria in space group P4/mmm, lies 15 meV per atom below the crystal."]}, "run_times": {"this_property": ["Our DFT code, r²SCAN single point with Bader charges (4 atoms, 14×14×14 k-mesh): 11 s on 4 vCPUs (Intel Xeon)."]}}